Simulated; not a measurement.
{"formula": "Sn4As3", "space_group": "R-3m", "property": "Raman spectrum", "method": {"name": "harmonic modes at Γ, from force constants by displacements in r²SCAN+rVV10", "program": "The DFT code, with our own scripts for the modes and their symmetries", "known_error": "In our tests on 8 metals, half of 23 measured Raman lines were met within 2.1%, but three were 13 to 15% off."}, "notes": ["Only a few kinds of bond are examined in naming a mode's motion, so it may also stretch others.", "The lines' areas aren't calculated.", "The k-points can move a metal's low modes far: in our tests a denser mesh raised one by half in one metal, and made a large imaginary one real in another.", "The values leave out spin–orbit coupling."], "caution": "Some of these results are doubtful; see the notes after them.", "structure": {"cell": {"a": 4.092, "c": 36.103}, "sites": [["Sn", "6c", 0, 0, 0.1357], ["Sn", "6c", 0, 0, 0.289], ["As", "3a", 0, 0, 0], ["As", "6c", 0, 0, 0.4297]], "relaxed_in": "r²SCAN+rVV10", "starting_structure": "a calculated one from the Materials Project"}, "values": {"lines_allowed_by_symmetry": 6, "strongest_line_cm-1": null, "strongest_line_percent_of_area": null, "strongest_line_efficiency_1e-9_per_cm_per_sr": null, "total_efficiency_1e-9_per_cm_per_sr": null, "lines": [{"frequency_cm-1": 57, "symmetry": "Eg", "kinetic_energy_and_motion": "Sn 75%, As 25%"}, {"frequency_cm-1": 85, "symmetry": "A1g", "kinetic_energy_and_motion": "Sn 64%, As 36%"}, {"frequency_cm-1": 86, "symmetry": "Eg", "kinetic_energy_and_motion": "Sn 92%"}, {"frequency_cm-1": 136, "symmetry": "A1g", "kinetic_energy_and_motion": "Sn 80%, As 20%; stretches Sn–As"}, {"frequency_cm-1": 143, "symmetry": "Eg", "kinetic_energy_and_motion": "As 66%, Sn 34%; stretches Sn–As"}, {"frequency_cm-1": 162, "symmetry": "A1g", "kinetic_energy_and_motion": "Sn 56%, As 44%"}], "optical_modes_by_where_symmetry_allows_them": {"Raman": "3A1g + 3Eg", "infrared": "3A2u + 3Eu"}}, "ground_state": {"method": "r²SCAN+rVV10", "program": "dft", "energy_above_hull_meV_per_atom": 0, "magnetic_order": "none"}, "notes_on_the_results": {"notes": ["In r²SCAN+rVV10 the crystal has no gap, so any laser would be in resonance.", "A separate calculation of its harmonic spectrum, by frozen waves, found no imaginary mode at its own wavevectors."]}, "run_times": {"this_property": ["r²SCAN+rVV10 finite-difference Γ-point phonons with their ground state (7 atoms, 675 k-points): 3.2 min on 16 vCPUs (Intel Xeon)."]}}